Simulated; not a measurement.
{"formula": "BiIn2IrO8", "space_group": "Cmmm", "property": "effective masses", "method": {"name": "r²SCAN without spin–orbit coupling or phonons, as the bare bands' conductivity masses, averaged over each edge's carriers at 300 K", "program": "The DFT code and BoltzTraP2 26.3.1", "known_error": "We have no test on magnets or on bands as narrow as its electrons' and holes', whose masses depend strongly on the functional, and whose real carriers often hop as small polarons."}, "notes": ["A carrier's mass is the harmonic mean over directions.", "The distance to the next band is the least at one k-point, among the states within 0.1 eV of the edge.", "The masses are averaged over magnetic domains.", "Spin–orbit coupling on its heavy atoms can change the masses markedly.", "The moments are held in their order, which a real crystal may have lost at 300 K. Another order, even of nearly the same energy, can halve or double a heavy mass.", "Values are capped at 50 mₑ. A heavier mass is only rough, and the interpolation's noise can make it far too light.", "The remaining notes are on the crystal's structure and ground state.", "The magnetic orders were compared without spin–orbit coupling, which is strong on Ir, and can change which is lowest.", "r²SCAN can choose the wrong magnetic order, or give one to a crystal that really has none."], "caution": "Some of these results are doubtful; see the notes after them.", "values": {"electron_mass_mₑ": 4.7, "electron_masses_by_direction_mₑ": {"along a": 3.2, "along b": 4.5, "along c": 9.8}, "electron_density_of_states_mass_mₑ": 6.4, "effective_density_of_conduction_states_at_300_K_per_cm3": 4e+20, "distance_to_the_next_conduction_band_of_its_spin_eV": 0.45, "hole_mass_mₑ": 6.5, "hole_masses_by_direction_mₑ": {"along b": 4.3, "along a": 4.6, "along c": "over 50"}, "hole_density_of_states_mass_mₑ": 7.9, "effective_density_of_valence_states_at_300_K_per_cm3": 5.5e+20, "distance_to_the_next_valence_band_of_its_spin_eV": 0.23}, "structure": {"cell": {"a": 6.732, "b": 6.913, "c": 6.536}, "sites": [["Bi", "2a", 0, 0, 0], ["In", "4l", 0, 0.5, 0.2564], ["Ir", "2d", 0, 0, 0.5], ["O", "4g", 0.3078, 0, 0], ["O", "4h", 0.2855, 0, 0.5], ["O", "8n", 0, 0.1839, 0.2697]], "relaxed_in": "r²SCAN", "starting_structure": "a calculated one from the Alexandria database"}, "ground_state": {"method": "r²SCAN", "program": "dft", "energy_above_hull_meV_per_atom": 8, "magnetic_order": "antiferromagnetic"}, "notes_on_the_results": {"notes": ["Holes: 4.27 mₑ along b, 4.58 along a and 170 along c, with a harmonic mean of 6.54. Their density-of-states mass, with all bands and valleys, is 7.87 mₑ. At the edge's own wavevector, the next band of its spin lies 0.50 eV lower. Among the states within 0.1 eV of the edge, that vertical distance falls to about 0.23 eV.", "The gap of these bands, 0.66 eV, is well under HSE06's, 1.92, so their edges may be other states than the real ones, or have other shapes.", "The magnetic cell is twice as large as the crystal's primitive cell. That folds the bands, so the next band can be the same one, brought from another wavevector.", "The remaining notes are on the crystal's structure and ground state.", "Without a U, the gap in r²SCAN of a compound with moments on an open d shell can be several times too narrow."]}, "run_times": {"this_property": ["r²SCAN single point with band energies, 5 runs (24 atoms, 120 k-points, spin-polarised): from 26 s (bands at 1 k-point) to 98 s (bands at 277 k-points) on 16 vCPUs (AMD EPYC), summing to 5.3 min.", "BoltzTraP2, band interpolation and Boltzmann transport (24 atoms, 12 bands, 308 irreducible k-points): 7 s on 4 vCPUs (AMD EPYC).", "Together these used 86 vCPU-minutes."]}}